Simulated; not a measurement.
{"formula": "CsCuBr3", "space_group": "C222_1", "property": "orbital make-up of the electronic states", "method": {"name": "r²SCAN+U+rVV10 (U = 3 eV on Cu), with Löwdin's projections of the states", "program": "our DFT code", "known_error": "In our tests on eleven compounds of Cr to Ni, VASP's U, which acts on other orbitals than our DFT code's, gave the d states 1 to 9 points more of the valence edge, in one made the lowest empty state another band's, and moved the d states' centre up by up to 0.4 eV and the anion's p down by up to 0.6 in the five where those were compared, while another choice of orbitals often changes a share by 10 to 60% of itself."}, "notes": ["Our DFT code projects the states on free atoms' orbitals, made orthogonal by Löwdin's method, and our own script averages over energy, so counts and shares are approximate.", "A shell's centre is the mean energy of the middle 80% of its filled states, over all its element's atoms, and its marks are the means around their 10% and 90% points. Its count includes its share of the bonds, so a formally empty shell has one too.", "Energies are from the valence-band top, and states are counted down to −12 eV, or −17 for Cs 5p and Br 4p. A shell may have gaps between its marks, so its centre is a mean and needn't be a level. Weight in a distant band can pull a mark far out, and the centre too.", "The U lowers the filled states of the shell that it acts on and raises the empty ones, so these figures depend on its size.", "The shares of the highest filled and the lowest empty state are means over any states that are degenerate with them. Those within 0.3 eV can differ, since a flatter band nearby can outweigh that state.", "The rest of the states lies in shells that aren't named, such as most elements' outer s, or in no orbital, as between the atoms. Most metals' empty p shells aren't projected on, so their neighbours' counts and shares take in part of that weight.", "The empty d shell of Cs isn't projected on, so the other atoms' shares take in part of that weight.", "These states are calculated without spin–orbit coupling, which would split Br 4p and Cs 5p.", "The remaining notes are on the crystal's structure and ground state.", "In our tests on five chlorides and bromides, the gap in r²SCAN with a U was up to 1.5 eV too narrow.", "r²SCAN+U+rVV10 can choose the wrong magnetic order, or give one to a crystal that really has none."], "caution": "The crystal's structure or ground state is in some doubt; see the notes after the results.", "values": {"filled_shells": {"Cs 5p": {"electrons_per_atom": 6.0, "centre_eV": -6.71, "lower_mark_eV": -6.9, "upper_mark_eV": -6.4}, "Cu 3d": {"electrons_per_atom": 9.5, "centre_eV": -3.23, "lower_mark_eV": -4.4, "upper_mark_eV": -1.6}, "Br 4p": {"electrons_per_atom": 5.5, "centre_eV": -1.65, "lower_mark_eV": -3.9, "upper_mark_eV": -0.4}}, "shares_within_0.3_eV_of_the_valence_band_top_percent": {"Br 4p": 89, "Cu 3d": 9, "the rest": 2}, "shares_within_0.3_eV_of_the_conduction_band_bottom_percent": {"Br 4p": 58, "Cu 3d": 39, "the rest": 3}, "shares_of_the_highest_filled_state_percent": {"Br 4p": 83, "Cu 3d": 15, "the rest": 3}, "shares_of_the_lowest_empty_state_percent": {"Br 4p": 55, "Cu 3d": 41, "the rest": 4}}, "structure": {"cell": {"a": 7.557, "b": 12.694, "c": 12.491}, "sites": [["Cs", "4a", -0.0196, 0, 0], ["Cs", "4b", 0, 0.3238, 0.25], ["Cu", "8c", -0.0087, 0.3438, 0.8762], ["Br", "4a", 0.4888, 0, 0], ["Br", "4b", 0, 0.8092, 0.25], ["Br", "8c", 0.2446, 0.4251, 0.7262], ["Br", "8c", 0.2924, 0.2389, 0.4876]], "relaxed_in": "r²SCAN+U+rVV10 (U = 3 eV on Cu)", "starting_structure": "a measured one from the Crystallography Open Database"}, "ground_state": {"method": "r²SCAN+U+rVV10", "program": "our DFT code", "energy_above_hull_meV_per_atom": 0, "magnetic_order": "antiferromagnetic"}, "notes_on_the_results": {"notes": ["The highest energy at which Cs 5p holds most of the states is −6.54 eV, and the next band begins 1.60 eV above that.", "The remaining notes are on the crystal's structure and ground state.", "The crystal's relaxation moved far from the starting structure.", "The electrons with a U may settle in several states, and this is the lowest that a search found in this cell."]}, "run_times": {"this_property": ["Our DFT code, r²SCAN+U+rVV10 single point with density of states (40 atoms, 36 k-points, 200-point k-mesh for the density of states, spin-polarised): 10 min on 16 vCPUs (Intel Xeon)."]}}